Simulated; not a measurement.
{"what": "Modifying a surface, as before an etch: added HF, on bare α-quartz SiO₂(0001), closed by siloxane bridges", "coverage": "1 HF molecule in the cell, which is 0.7 per nm², or 1/7 for each (1×1) cell of the unreconstructed face", "series": "The coverage changes, through 1, 2, 4, 5, 7 and 10 in the cell.", "method": "Plane-wave PAW DFT in our DFT code, with a smooth cutoff centred on 570 eV, a Γ-centred 2×2 mesh, a dipole correction, and Gaussian smearing of 0.02 eV, extrapolated to zero. Slabs and gases were relaxed in r²SCAN+rVV10. RPBE, rev-vdW-DF2 and HSE06 are single points on the r²SCAN+rVV10 structures and lattice, and of those only rev-vdW-DF2 has dispersion. The cell keeps the untreated lattice, so a modified layer can be strained. Energies have no zero-point, thermal or spin–orbit terms, and none is a barrier. Each slab's energy had a search for lower electronic states, spin-polarised ones included (a lighter one in HSE06). Each gas is the lowest of a few shapes, in each functional's own lowest spin, which needn't be the measured ground state.", "starting_surface": "H₁₄O₇₇Si₃₅, over 143.6 Å². The slab was cut from the bulk crystal, with five planes of Si. Its lowest layers are held at the bulk's places, and their cut bonds are capped with OH. Its top was annealed with the learned potential PET-MAD-S 1.6, and r²SCAN+rVV10 then chose among several forms. Its highest filled level lies at its back.", "search": "Basin hopping with short anneals, on the learned potentials PET-MAD-XS and PET-MAD-S (1.6), which have no spin, tried 4,128 structures, with the added atoms on the surface, in its bonds and beneath it. The lowest structures with other added elements were also tried here, first on a learned potential. The surface's own atoms could move, but none was added or lost. A structure didn't count if a molecule had come off (but for a hydride that hydrogen bonds hold), if two like added atoms had bonded, if one lay among the held atoms, or if it stood over 6 Å above the starting top. DFT calculated 6 of them and relaxed 5, with PET-MAD-S choosing the optimiser's steps. The lowest in this cell needn't be the real surface's form, nor one that it can reach.", "known_errors": "This surface's values haven't been checked against measurements. On elemental metals, r²SCAN+rVV10 overbound 14 measured adatoms by a mean 12% of their bonds (0.41 eV), and RPBE erred by 5%. Against nine measured enthalpies of reactions among main-group gases, the bare electronic energies were off by a mean 2% (0.16 eV) in r²SCAN+rVV10, 8% in RPBE, 5% in rev-vdW-DF2 and 2% in HSE06. Against four of tungsten's fluorides, which also lack spin–orbit coupling, r²SCAN+rVV10 overbound by a mean 7% (0.9 eV). Removal energies haven't been checked against measurements, and aren't etch rates. They can jump by several eV between coverages, with how well the hole heals. Of about 1,600 whose remaining atoms another calculation also reached, a fifth were over 10% lower with the rest in its lowest known form. RPBE's removal energies can be far below the others'. In one test each on Si, TiN and HfO₂, relaxing the slabs in RPBE at its own volume raised them by 1, 5 and 19% (up to 0.65 eV), which closed under a fifth of that difference. A second search, twice as hard and from another seed, ended over 0.05 eV a cell above or below the first in 3 of 78 plain overlayers, and in 33 of 76 rebuilt layers. Those 33 differed by a median 3% of the mean reaction energy (0.04 eV), and four by over 10%. On the same structures and one k-point, VASP differed from our DFT code by a mean 0.7% in both 173 reaction energies (0.01 eV) and 100 removal energies (0.03 eV). Lower structures can still have been missed. A rebuilt layer's shift of levels depends on the structure that its search ended in, which all the methods share. In 76 such layers a second search moved it by a mean 22% (0.24 eV) in r²SCAN+rVV10, and by up to 2 eV, with a change of sign. It moved 78 plain overlayers' shifts by a mean 4%, and seven of those by 0.05 to 0.5 eV.", "lowest_structure_in_r²SCAN+rVV10": "Back bonds broken in the cell: 1. Added atoms that lie beneath a neighbour, other than H on N, O or a halogen: 0. Atoms other than H, N, O, S and halogens that lie over 1.2 Å from the starting places that they best match: 1 Si (up to 1.4 Å). Still whole: 0 of the 1 HF.", "reaction_energies_eV (negative is downhill)": [{"reaction": "HF(g) → HF(surface, split or whole)", "mean_from_the_starting_surface": {"r²SCAN+rVV10": -1.4, "RPBE": -1.19, "rev-vdW-DF2": -1.34, "HSE06": -1.26}, "methods_on_its_sign": "they agree"}], "the_modified_layer": {"about": "All in r²SCAN+rVV10, as means over each group. For the surface's own atoms, two numbers are the values before and after the modification. Bonds are judged by distance. A back bond joins two of the starting surface's atoms, other than H and terminal groups, and counts as broken once it's 25% longer or another atom has gone into it. ICOHP (more negative for a stronger covalent bond, and not a bond energy) and the bond order ICOBI come from our DFT code's own, still provisional projection, and compare only between bonds of the same elements. Bader's charges are left out where their basins are in doubt. Löwdin's depend on the projection, and show only trends.", "added_atoms": [{"atoms": "1 F, bonded to 1 Si", "height_over_those_Å": 1.51, "Bader_charge_e": -0.86, "Löwdin_charge_e": -0.46, "F–Si": {"length_Å": 1.565, "ICOHP_eV": -9.29, "ICOBI": 0.7}}, {"atoms": "1 H, bonded to 1 O", "height_over_those_Å": 0.31, "Bader_charge_e": 0.64, "Löwdin_charge_e": 0.39, "H–O": {"length_Å": 0.972, "ICOHP_eV": -9.63, "ICOBI": 0.72}}], "lowest_and_highest_added_atom_over_the_starting_top_Å": [-2.64, 2.25], "mean_distance_to_the_nearest_like_added_atom_Å": {"H": 12.88, "F": 12.88}, "the_surface's_atoms": [{"atoms": "1 O, bonded to 1 H of the added atoms", "rise_Å": -0.68, "Bader_charge_e": [-1.68, -1.5], "change_of_Löwdin_charge_e": 0.05, "back_bonds_an_atom": {"before": 2.0, "kept": 1.0, "broken": 1.0}, "kept_back_bonds": {"to": "Si", "length_Å": [1.623, 1.601], "ICOHP_eV": [-8.95, -9.46], "ICOBI": [0.75, 0.816]}}, {"atoms": "1 Si, bonded to 1 F of the added atoms", "rise_Å": 1.38, "Bader_charge_e": [3.35, 3.37], "change_of_Löwdin_charge_e": 0.11, "back_bonds_an_atom": {"before": 4.0, "kept": 3.0, "broken": 1.0}, "kept_back_bonds": {"to": "O", "length_Å": [1.607, 1.606], "ICOHP_eV": [-9.12, -9.06], "ICOBI": [0.758, 0.752]}}], "broken_back_bonds_in_the_cell": 1}, "levels_eV": {"about": "The edges are the highest filled and lowest empty levels on the mesh, from the vacuum over the top face. The whole slab's are often states of its untreated back, so the upper half's take only levels with a third or more of their weight above about the starting slab's middle, and can jump by 1 eV or more as a level crosses that share. They are a thin slab's, which may be surface states, and aren't the bulk's ionisation energy or electron affinity.", "edges": {"r²SCAN+rVV10": {"before": {"whole_slab": [-8.75, -2.26], "upper_half": [-8.84, -1.56]}, "after": {"whole_slab": [-8.59, -2.25], "upper_half": [-8.59, -2.25]}}, "HSE06": {"before": {"whole_slab": [-9.69, -1.99], "upper_half": [-9.74, -1.36]}, "after": {"whole_slab": [-9.51, -1.99], "upper_half": [-9.51, -1.41]}}}, "rise_of_the_vacuum_level_over_the_held_atoms'_potential": {"r²SCAN+rVV10": -0.02, "RPBE": -0.02, "rev-vdW-DF2": -0.03, "HSE06": -0.02}}, "other_structures": {"others_that_r²SCAN+rVV10_relaxed_to_within_0.01_to_0.2_eV_a_cell": 1, "some_with_other_sites_or_bonds (which needn't be the next lowest)": [{"r²SCAN+rVV10_energy_above_this_one_eV_a_cell": 1.15, "added_atoms": "1 F bonded to 1 H; 1 H bonded to 1 F. Broken bonds of the surface's own: 0."}]}, "structure": {"about": "Relaxed in r²SCAN+rVV10, in Cartesian Å, and without its 49 deepest atoms.", "cell": [[12.878, 0.0, 0.0], [-6.439, 11.153, 0.0], [0.0, 0.0, 27.0]], "added": ["F 7.48 7.34 12.18", "H 6.96 8.61 7.29"], "others": ["Si 7.74 7.66 10.67", "O -3.78 8.50 10.51", "O 6.50 8.49 10.09", "O 4.50 10.15 9.96", "O 6.27 0.51 9.94", "O 5.41 5.43 9.93", "O 1.73 2.21 9.92", "O 10.01 3.78 9.91", "O 0.76 6.99 9.89", "O 1.88 10.07 9.87", "O 2.79 5.29 9.85", "O -0.87 2.10 9.84", "O 7.40 3.74 9.84", "O 3.68 0.50 9.82", "O 7.90 6.31 9.81", "O -1.90 6.83 9.78", "O 8.74 1.50 9.73", "O -5.89 11.04 9.72", "O 4.22 3.09 9.72", "O 3.27 7.86 9.71", "O -1.45 9.38 9.67", "O -0.40 4.70 9.62", "Si -2.58 8.25 9.46", "Si 5.98 9.83 9.41", "Si 7.75 0.31 9.32", "Si 3.22 9.41 9.31", "Si 6.88 5.17 9.31", "Si 2.23 6.70 9.30", "Si 3.19 1.94 9.30", "Si 4.15 4.65 9.29", "Si 0.47 1.43 9.29", "Si 8.72 3.04 9.28", "Si -1.41 3.51 9.27", "Si -1.44 10.93 9.26", "Si -0.52 6.26 9.22", "O -3.07 8.29 7.94", "O 5.84 9.65 7.78", "O 7.64 0.24 7.70", "O 6.78 5.07 7.70", "O 2.12 6.61 7.69", "O 3.28 9.59 7.69", "O 3.08 1.87 7.68", "O 4.22 4.78 7.67", "O -1.54 3.41 7.66", "O 0.52 1.55 7.66", "O 8.78 3.16 7.65", "O -1.35 11.11 7.64", "O -0.45 6.44 7.60", "O 7.40 7.80 6.98", "Si 4.58 9.43 6.74", "Si 5.55 4.68 6.73", "Si -0.02 11.03 6.71", "Si 1.84 1.48 6.71", "Si 10.09 3.06 6.70", "Si 0.89 6.27 6.69", "Si -3.91 7.84 6.64", "O -3.59 6.34 6.16", "O 5.58 3.18 6.15", "O 0.03 9.53 6.14", "O -4.58 11.12 6.14", "O 0.93 4.76 6.13", "O 10.11 1.57 6.11", "O 4.57 7.96 6.10", "O 4.75 10.47 5.53", "O 5.61 5.66 5.46", "O 6.52 0.87 5.46", "O 1.93 2.47 5.45", "O -3.50 8.86 5.44", "O 10.20 4.05 5.43", "O 1.04 7.25 5.43", "Si -3.97 10.30 4.89", "Si 1.54 3.93 4.89", "Si 0.63 8.71 4.89", "Si 6.14 2.33 4.89", "Si 5.22 7.11 4.89", "Si 10.74 0.74 4.89", "Si -3.05 5.52 4.89"]}, "run_times": ["r²SCAN+rVV10 relaxation of the starting surface in our DFT code, with other functionals' single points (126 atoms): 661 s on 16 vCPUs (AMD EPYC).", "r²SCAN+rVV10 relaxations of a gas in our DFT code, with other functionals' single points (2 atoms): 1,851 s on 8 vCPUs (AMD EPYC).", "relaxations with the treatment undone, on the learned potential PET-MAD-S (1.6): 40 s on 16 vCPUs (AMD EPYC 9755).", "HSE06 single points in our DFT code, from r²SCAN+rVV10's states, 2 runs (126 to 128 atoms): 1,270 to 1,318 s each on 32 vCPUs (AMD EPYC 9755, Intel Xeon).", "basin hopping on the learned potentials PET-MAD-XS and PET-MAD-S (1.6), 2 runs (128 atoms): 1,487 to 2,024 s each on 16 vCPUs (AMD EPYC).", "r²SCAN+rVV10 relaxations of a coverage's candidates in our DFT code, with other functionals' single points (128 atoms): 1,836 s on 16 vCPUs (AMD EPYC 9755).", "relaxations with a learned potential, and not DFT (128 atoms): 1 s on one shared H100.", "a look for atoms to remove, on the learned potential PET-MAD-S (1.6): 2 s on 16 vCPUs (AMD EPYC)."]}